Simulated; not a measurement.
{"formula": "Cr4OF11", "space_group": "P1", "property": "refractive index and optical absorption", "method": {"name": "r²SCAN+U by independent particles, moved to HSE06's gap, without excitons, local fields, phonons or spin–orbit coupling", "program": "dft", "known_error": "We have no test on magnets, and in our tests on 54 other crystals with direct gaps over 1.2 eV, it missed the refractive index measured below the gap by 3% on average."}, "notes": ["The onsets share the error of HSE06's gap. In our tests on 44 magnetic insulators of 3d metals, HSE06 missed the measured gap, mostly an edge of absorption, by 0.7 eV on average, and was usually too wide.", "Coordinates of k are in the reciprocal axes of the conventional cell.", "The remaining notes are on the crystal's structure and ground state.", "In our tests on five chlorides and bromides, the gap in r²SCAN with a U was up to 1.5 eV too narrow. We have tested no fluoride, whose gap may be several eV too narrow.", "r²SCAN+U can choose the wrong magnetic order, or give one to a crystal that really has none."], "caution": "Some of these results are doubtful; see the notes after them.", "values": {"refractive_index_at_long_wavelengths": 1.76, "electronic_permittivity": 3.11, "refractive_index_at_589_nm": 1.85, "refractive_index_at_589_nm_by_polarisation": {"at 55° from b": 1.68, "at 38° from c": 1.68, "at 43° from b": 2.14}, "birefringence_at_long_wavelengths": 0.322, "birefringence_at_589_nm": 0.468, "abbe_number": null, "onset_of_direct_absorption_at_1_per_μm_eV": 2.74, "onset_above_band_gap_eV": 0.04, "onset_of_direct_absorption_at_10_per_μm_eV": 3.03, "direct_absorption_at_589_nm_per_μm": 0, "efficiency_of_an_ideal_solar_cell_0.5_μm_thick_by_direct_absorption_percent": 5.6}, "structure": {"cell": {"a": 4.885, "b": 5.218, "c": 8.517, "alpha": 73.73, "beta": 89.5, "gamma": 62.49}, "sites": [["Cr", "1a", 0, 0, 0], ["Cr", "1a", 0.2333, 0.4691, 0.7656], ["Cr", "1a", 0.487, 0.9806, 0.5075], ["Cr", "1a", 0.7405, 0.4873, 0.2545], ["O", "1a", 0.1828, 0.2342, 0.9477], ["F", "1a", 0.1807, 0.233, 0.3164], ["F", "1a", 0.2448, 0.7353, 0.8795], ["F", "1a", 0.2282, 0.2319, 0.633], ["F", "1a", 0.297, 0.7278, 0.5702], ["F", "1a", 0.2993, 0.7362, 0.1935], ["F", "1a", 0.6782, 0.2349, 0.4465], ["F", "1a", 0.6791, 0.2365, 0.8133], ["F", "1a", 0.7454, 0.7346, 0.3816], ["F", "1a", 0.7362, 0.2358, 0.1288], ["F", "1a", 0.7976, 0.7318, 0.6991], ["F", "1a", 0.8038, 0.7405, 0.0645]], "relaxed_in": "r²SCAN+U (U = 1 eV on Cr)", "starting_structure": "a calculated one from the Alexandria database"}, "ground_state": {"method": "r²SCAN+U", "program": "dft", "energy_above_hull_meV_per_atom": 28, "magnetic_order": "ferromagnetic", "kind_of_order_is_decided_in_this_method": false}, "notes_on_the_results": {"notes": ["Every transition is moved up by 1.63 eV, which makes the least direct gap 2.73 eV, as in HSE06. The band gap in HSE06 is 2.70 eV, and without phonons nothing is absorbed between the two.", "The transition across r²SCAN+U's least direct gap, at a point near k = (0.14, −0.24, 0.17), is forbidden or nearly so: its Kane energy 2|p|²/m is under 0.01 eV. No transition at that point up to 3.0 eV higher has a mean Kane energy of 1 eV.", "Some polarisation reaches 1 per μm at 2.73 eV, but from 2.82 to 2.98 eV none does, and only at 3.08 eV do they all. The first polarisation lies at 38° from b and the last at 25° from c, 88° apart. In between, the strongest absorption falls back to 0.00 per μm, at 2.94 eV.", "Up to 10 eV, the mean ε₂, smoothed, has peaks of 2.2 at 3.2 eV, 1.3 at 5.8 eV and 3.8 at 9.5 eV.", "The mean index rises by 0.1058 from 656 to 486 nm, for an Abbe number of 8.0, which doesn't count, since the crystal absorbs at or near those wavelengths.", "Sunlight (AM1.5G) offers 4.0 mA/cm² above the band gap of 2.70 eV, of which a film 500 nm thick on a mirror, with no reflection at its front, absorbs 2.5. With only the radiative loss of a perfect absorber with that gap, a film's efficiency would be 5.6%. That is as uncertain as the absorption near the edge.", "The shift exceeds the gap that it corrects, so the strength of the absorption near the edge is uncertain. Where that absorption is strong, the index is uncertain too, even at long wavelengths. In a magnet one shift for all transitions is crude, and those within an ion's own shell, which colour many such crystals, are missing.", "A weaker band lies below the main absorption, and the onset at 1 per μm may be either's.", "The remaining notes are on the crystal's structure and ground state.", "The magnetic order is undecided, since the lowest states are too close to rank with confidence."]}, "run_times": {"this_property": ["HSE06 single point with band energies (16 atoms, 48 k-points, bands at 8 k-points, spin-polarised): 79 s on 16 vCPUs (AMD EPYC).", "r²SCAN+U single point with independent-particle optics, 2 runs (16 atoms, 224 k-points, spin-polarised): 85 s (1 k-point for the optics, 41 empty bands) and 18 min (63 empty bands) on 16 vCPUs (AMD EPYC).", "Together these used 5.4 vCPU-hours."]}}